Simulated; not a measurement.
{"formula": "NbIrS4", "space_group": "Pmn2_1", "property": "electric field gradients and quadrupole couplings", "method": {"name": "r²SCAN+rVV10", "program": "dft", "known_error": "These runs use's own PAW data, which differ from the ground state's."}, "notes": ["The gradients are for atoms at rest. Vzz is the tensor's principal value of largest size. A coupling is the size of eQVzz/h, for the isotope's tabulated quadrupole moment Q (Stone, IAEA, INDC(NDS)-0833, 2021). A site's number counts its element's sites in the structure's order.", "Spin–orbit coupling is left out, which can move the gradients at and beside Ir. In our tests it moved some heavy elements' by next to nothing, and Bi's in Bi₂Se₃ by over half."], "caution": "The crystal's structure or ground state is in some doubt; see the notes after the results.", "structure": {"cell": {"a": 3.474, "b": 11.287, "c": 11.796}, "sites": [["Ir", "2a", 0, 0.0348, 0], ["Ir", "2a", 0, 0.2421, 0.496], ["Nb", "2a", 0, 0.5507, 1.0029], ["Nb", "2a", 0, 0.7575, 0.4954], ["S", "2a", 0, 0.0583, 0.3949], ["S", "2a", 0, 0.1867, 0.8596], ["S", "2a", 0, 0.3487, 0.1102], ["S", "2a", 0, 0.3921, 0.6385], ["S", "2a", 0, 0.5555, 0.3895], ["S", "2a", 0, 0.7003, 0.8656], ["S", "2a", 0, 0.8513, 0.1004], ["S", "2a", 0, 0.9093, 0.6308]], "relaxed_in": "r²SCAN+rVV10", "starting_structure": "a guess, made by putting other elements into another crystal's structure, and relaxing or resizing it with learned potentials"}, "values": {"sites": {"Ir1": {"Vzz_1e21_V_per_m2": 8.85, "asymmetry": 0.62, "Vzz_axis": "towards a neighbouring S", "isotope": "191Ir", "quadrupole_coupling_size_MHz": 175, "highest_NQR_line_MHz": 92.7}, "Ir2": {"Vzz_1e21_V_per_m2": 9.82, "asymmetry": 0.6, "Vzz_axis": "towards a neighbouring S", "isotope": "191Ir", "quadrupole_coupling_size_MHz": 194, "highest_NQR_line_MHz": 102}, "Nb1": {"Vzz_1e21_V_per_m2": -8.19, "asymmetry": 0.08, "isotope": "93Nb", "quadrupole_coupling_size_MHz": 63.3, "highest_NQR_line_MHz": 10.6}, "Nb2": {"Vzz_1e21_V_per_m2": -8.13, "asymmetry": 0.12, "isotope": "93Nb", "quadrupole_coupling_size_MHz": 62.9, "highest_NQR_line_MHz": 10.5}, "S1": {"Vzz_1e21_V_per_m2": -7.62, "asymmetry": 0.12, "isotope": "33S", "quadrupole_coupling_size_MHz": 12.8, "highest_NQR_line_MHz": 6.41}, "S2": {"Vzz_1e21_V_per_m2": 9.82, "asymmetry": 0.1, "isotope": "33S", "quadrupole_coupling_size_MHz": 16.5, "highest_NQR_line_MHz": 8.26}, "S3": {"Vzz_1e21_V_per_m2": -3.75, "asymmetry": 0.37, "isotope": "33S", "quadrupole_coupling_size_MHz": 6.3, "highest_NQR_line_MHz": 3.22}, "S4": {"Vzz_1e21_V_per_m2": 9.96, "asymmetry": 0.11, "isotope": "33S", "quadrupole_coupling_size_MHz": 16.7, "highest_NQR_line_MHz": 8.37}, "S5": {"Vzz_1e21_V_per_m2": -4.05, "asymmetry": 0.29, "isotope": "33S", "quadrupole_coupling_size_MHz": 6.8, "highest_NQR_line_MHz": 3.45}, "S6": {"Vzz_1e21_V_per_m2": -10.7, "asymmetry": 0.45, "isotope": "33S", "quadrupole_coupling_size_MHz": 18.0, "highest_NQR_line_MHz": 9.29}, "S7": {"Vzz_1e21_V_per_m2": -7.65, "asymmetry": 0.14, "isotope": "33S", "quadrupole_coupling_size_MHz": 12.8, "highest_NQR_line_MHz": 6.43}, "S8": {"Vzz_1e21_V_per_m2": -10.7, "asymmetry": 0.46, "isotope": "33S", "quadrupole_coupling_size_MHz": 17.9, "highest_NQR_line_MHz": 9.26}}}, "ground_state": {"method": "r²SCAN+rVV10", "program": "dft", "energy_above_hull_meV_per_atom": 0, "magnetic_order": "none"}, "notes_on_the_results": {"notes": ["By Löwdin's projections in the DFT code, Ir1's d orbitals hold 7.73 electrons, and dxy + dx²−y² − (dxz + dyz)/2 − dz² is +0.13, with z along the axis of Vzz; Ir2's d orbitals hold 7.73 electrons, and dxy + dx²−y² − (dxz + dyz)/2 − dz² is +0.13, with z along the axis of Vzz. These counts move charge from anions to cations, so they compare only between sites with like neighbours, and to about 0.03 electron. A positive imbalance makes Vzz more positive, but uneven p orbitals, which aren't counted, often outweigh it.", "The gradient at Ir1 and Ir2 is less sure than the known error says.", "The remaining notes are on the crystal's structure and ground state.", "Learned potentials relaxed some other structures of this formula and put them higher, and DFT didn't calculate them, so one may still be lower.", "In r²SCAN+rVV10, a gap as narrow as this crystal's is often half the real one, or less."]}, "run_times": {"this_property": ["r²SCAN+rVV10 single point with electric field gradients (24 atoms, 96 k-points): 95 s on 4 vCPUs (Intel Xeon).", "r²SCAN+rVV10 single point (24 atoms, 96 k-points): 30 s on 16 vCPUs (AMD EPYC).", "Together these used 14 vCPU-minutes."]}}